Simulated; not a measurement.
{"formula": "Y5Ga2Te", "space_group": "I4/mcm", "property": "electric field gradients and quadrupole couplings", "method": {"name": "r²SCAN", "program": "dft", "known_error": "In our tests on 74 crystals, none a known magnet or with a U, 83 quadrupole couplings lay typically 10% from the measured ones, but small ones can be far off, and in four salts with nearly degenerate d orbitals Fe's Mössbauer splittings were mostly 1.6 to 3 times too large."}, "notes": ["The gradients are for atoms at rest. Vzz is the tensor's principal value of largest size. A coupling is the size of eQVzz/h, for the isotope's tabulated quadrupole moment Q (Stone, IAEA, INDC(NDS)-0833, 2021). A site's number counts its element's sites in the structure's order.", "Spin–orbit coupling is left out, which can move the gradients at and beside Te. In our tests it moved some heavy elements' by next to nothing, and Bi's in Bi₂Se₃ by over half.", "The gradients are those of the magnetic state, whose order, uneven filling of the orbitals or slight distortion can give a site a gradient or an asymmetry that the structure's symmetry forbids. Where it makes a site's atoms differ, the largest is given. An NQR line leaves out the hyperfine field of that order, which would split it.", "The remaining notes are on the crystal's structure and ground state.", "r²SCAN can give a metal moments that are too large, or that the real one lacks, and can choose the wrong order."], "caution": "Some of these results are doubtful; see the notes after them.", "values": {"sites": {"Y1": {"Vzz_1e21_V_per_m2": 15.3, "asymmetry": 0.0}, "Y2": {"Vzz_1e21_V_per_m2": 3.57, "asymmetry": 0.23}, "Ga": {"Vzz_1e21_V_per_m2": 5.47, "asymmetry": 0.55, "Vzz_axis": "at right angles to c (towards a neighbouring Ga)", "isotope": "69Ga", "quadrupole_coupling_size_MHz": 22.6, "highest_NQR_line_MHz": 11.9}, "Te": {"Vzz_1e21_V_per_m2": 7.1, "asymmetry": 0.0}}}, "structure": {"cell": {"a": 7.747, "c": 14.178}, "sites": [["Y", "4c", 0, 0, 0], ["Y", "16l", 0.1644, 0.6644, 0.1424], ["Ga", "8h", 0.3718, 0.8718, 0], ["Te", "4a", 0, 0, 0.25]], "relaxed_in": "r²SCAN", "starting_structure": "a calculated one from the Alexandria database"}, "ground_state": {"method": "r²SCAN", "program": "dft", "energy_above_hull_meV_per_atom": 41, "magnetic_order": "ferromagnetic"}, "notes_on_the_results": {"notes": ["By Löwdin's projections, Ga's p orbital along the axis of Vzz holds 0.76 electrons, and the two across it 0.98 each on average. These counts move charge from anions to cations, so they compare only between sites with like neighbours, and to about 0.03 electron. In our tests such counts followed large changes of a gradient, but not always those of about 10%.", "At Y1, Y2 and Te, a coarser mesh of k-points may change the gradient by up to a quarter, or by 0.04 × 10²¹ V/m² where it is small."]}, "run_times": {"this_property": ["r²SCAN single point with electric field gradients, 2 runs (16 atoms, spin-polarised): 64 s (200 k-points) and 79 s (432 k-points) on 16 vCPUs (Intel Xeon).", "r²SCAN single point (16 atoms, 256 k-points, spin-polarised): 93 s on 16 vCPUs (Intel Xeon).", "Together these used 63 vCPU-minutes."]}}